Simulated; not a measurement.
{"step": "AlF3* → AlF2* + F*", "face": "Ir(111)", "about": "Part of a network of reactions for the thermal atomic layer deposition of Ir on itself. The slab was cut from the crystal at rev-vdW-DF2's lattice (a = 3.859 Å), and is 11.1 Å thick, with its lowest 67% of atoms held. In rev-vdW-DF2's tests of this slab with Cl, CO and an adatom, a finer k-mesh than the energies' moved an energy of adsorption by up to 0.02 eV (1.0%), a wider cell (where the site was the same) by 0.05 eV (2.3%), and more held layers by 0.06 eV (2.9%), where the percentages are of those energies' mean size.", "method": "Plane-wave PAW DFT in our DFT code. rev-vdW-DF2 made the structures and vibrations, from starts that learned potentials proposed, and r²SCAN+rVV10, optB88-vdW and RPBE are single points on those structures. optB88-vdW is close kin to rev-vdW-DF2, so their agreement shows little, and RPBE has no dispersion, so it binds large fragments too weakly. A star marks what is adsorbed. Each fragment is alone in its cell on a clean face, where a film that grows is crowded and rough. Energies are electronic, with no zero-point energy unless they say so. The slab is Ir96, with its lowest 64 atoms held, in a cell of 1.03 nm² by 27.5 Å, with a dipole correction. Its k-mesh is 2×2 shifted for structures and 3×3 shifted for energies, which are extrapolated from a Gaussian smearing of 0.2 eV. Each energy had a search for lower electronic states. rev-vdW-DF2's also tested for a magnet, and the other methods have spin only where it found one. Wavenumbers are with the slab held still, so by the reduced mass the stretch of a bond to one of its atoms is too low, by up to about half where that atom is much the lighter. Reactants and products are each at their lowest found, and apart, from runs that aren't among those timed here. Free molecules and solids were relaxed in rev-vdW-DF2 too, in cells and meshes of their own, and each method has one cutoff for them and the slab. Atoms count as bonded within 1.22 times the sum of their covalent radii plus 0.1 Å, and hollows of different stacking aren't told apart.", "search": "The learned potential PET-MAD began 18 scans and 40 guesses with the bonds half made, and refined the lowest, which it also tried at 24 other places. Another learned potential climbed from 32 copies of the lowest tops. DFT tried 1 of the lowest paths, and a lower one may exist. Moves between sites and conformers are taken to be faster than the step. One calculator jumped between all these structures, which is the likely cause of any warning on its trajectory's energy.", "known_errors": ["Against 15 barriers of small molecules on Ru, Rh, Ir and NiAl, derived from measurements (three are those of functionals that match molecular beams, one of them RPBE), the mean absolute error was 0.41 eV (46% of the mean size) in rev-vdW-DF2, 0.50 (55%) in r²SCAN+rVV10, 0.35 (39%) in optB88-vdW and 0.16 (18%) in RPBE. On average rev-vdW-DF2 put the 7 from the gas 0.56 eV (77%) too low, the 5 splittings on the surface 0.29 eV (31%) too low and the 3 recombinations 0.28 eV (22%) too high. In rev-vdW-DF2, 29 differences between them of over 0.2 eV (0.87 on average) were 58% off, and 86% had the right sign. So rev-vdW-DF2 missed our pass mark (0.2 eV and 25%, with differences under 50% off and 85% right in sign). RPBE met it. Trends between faces are barely tested. No measured case had a halogen, a precursor or a large ligand, or was on Mo or a silicide.", "In all 26 whole reactions that were checked against tabulated enthalpies (of metal halides, carbonyls and RuO₄), all four methods put the way from the gaseous precursor to the film too far uphill, by a mean 1.6 to 1.9 eV a molecule (47% to 57% of the mean size). Their spread doesn't show this error, and how it's shared among the steps is unknown.", "A random 162 steps were searched again on PET-MAD alone, about three times as hard and from another seed. In rev-vdW-DF2 its top was over 0.1 eV lower (about 14% of a typical barrier) in 24, and that much higher in 11. Only 10 of the lower ones were converged saddles that lead to the products, and those were at most 0.5 eV lower.", "As a test of the program alone, VASP made r²SCAN+rVV10 single points on the same structures for 1099 steps of smaller fragments without spin. Its barriers differed from our DFT code's by a mean 0.004 eV (0.6% of their mean size), and by at most 0.03."], "outcome": "The top is a saddle that was converged on DFT's forces, with a negative curvature along its mode. DFT relaxations from its two sides gave the structures before and after it. Those could stop at 0.05 eV/Å, so either may be a shelf and no true minimum.", "top_above_the_reactants_eV": {"rev-vdW-DF2": 1.07, "r²SCAN+rVV10": 1.14, "optB88-vdW": 1.11, "RPBE": 1.06, "range": "0.08 eV, 7% of their mean size (0.07 eV without RPBE)"}, "top_above_the_free_molecule_eV": {"rev-vdW-DF2": -0.16, "r²SCAN+rVV10": -0.55, "optB88-vdW": -0.16, "RPBE": 0.58, "range": "1.13 eV, 312% of their mean size (0.39 eV without RPBE)", "signs": "differ, but only by RPBE's"}, "reaction_energy_eV": {"rev-vdW-DF2": 1.04, "r²SCAN+rVV10": 1.14, "optB88-vdW": 1.08, "RPBE": 0.96, "range": "0.18 eV, 17% of their mean size (0.10 eV without RPBE)", "signs": "agree"}, "rates": {"about": "By transition-state theory, at kT/h over the highest in free energy of the top and the two sides, with no tunnelling, diffusion or count of equivalent paths. Where two fragments meet, a constant is per site, and is to be multiplied by both coverages. The adsorbate's atoms vibrate harmonically on a rigid slab, with imaginary modes and those under 50 cm⁻¹ raised to that, which understates the entropy of what is loosely bound.", "°C": [200, 300, 400], "forward": {"rev-vdW-DF2_zero_point_change_to_the_top_eV": -0.02, "rev-vdW-DF2_prefactor_over_the_top_at_300_°C_per_s": "6.3e+12", "log10_rate_constant_per_s": {"rev-vdW-DF2": [1.6, 3.6, 5.0], "r²SCAN+rVV10": [0.8, 2.9, 4.4], "optB88-vdW": [1.2, 3.2, 4.7], "RPBE": [1.7, 3.7, 5.1], "range": [0.9, 0.8, 0.7], "range_without_RPBE": [0.8, 0.7, 0.6]}}, "backward": {"rev-vdW-DF2_zero_point_change_to_the_top_eV": 0.0, "rev-vdW-DF2_prefactor_over_the_top_at_300_°C_per_s": "1.3e+12", "log10_rate_constant_per_s": {"rev-vdW-DF2": [11.9, 11.9, 12.0], "r²SCAN+rVV10": [12.1, 12.1, 12.1], "optB88-vdW": [11.8, 11.9, 11.9], "RPBE": [11.1, 11.3, 11.4], "range": [1.0, 0.8, 0.7], "range_without_RPBE": [0.3, 0.2, 0.2]}}, "from_the_gas": {"about": "Of an ideal gas that is trapped at every collision, and then either leaves or takes this step, on 15 sites a nm².", "collisions_per_site_and_s_at_10_Pa": [8800.0, 8000.0, 7400.0], "log10_chance_per_collision": {"rev-vdW-DF2": [-2.4, -2.5, -2.6], "r²SCAN+rVV10": [0.0, -0.1, -0.2], "optB88-vdW": [-2.4, -2.6, -2.6], "RPBE": [-10.3, -9.1, -8.1], "range": [10.3, 9.0, 7.9], "range_without_RPBE": [2.4, 2.5, 2.4]}}}, "in_rev-vdW-DF2": {"apart": {"AlF3*": "Al to 3 Ir; F to 1 Ir (×2)", "AlF2*": "Al to 3 Ir", "F*": "F to 1 Ir"}, "along_the_path": {"before": {"eV_against_the_top_on_the_structures_mesh": -1.07, "parting_Al1–F2_Å": 1.75, "bonded": "Al to 3 Ir; F to 1 Ir (×2)"}, "top": {"eV_against_the_top_on_the_structures_mesh": 0.0, "parting_Al1–F2_Å": 2.88, "bonded": "Al to 3 Ir; F to 1 Ir (×2)"}, "after": {"eV_against_the_top_on_the_structures_mesh": -0.02, "parting_Al1–F2_Å": 3.33, "bonded": "Al to 3 Ir; F to 1 Ir (×2)"}}, "at_the_top": {"bonds_to_the_slab_Å": {"Al1–Ir(s)": [2.47, 2.75, 2.85], "F2–Ir(s)": [1.98], "F3–Ir(s)": [2.33]}, "own_bonds_Å": {"Al1–F3": 1.73, "Al1–F4": 1.65}, "bader_charge_e": 0.08, "bader_charges_e": {"Al1": 2.33, "F2": -0.59, "F3": -0.8, "F4": -0.86}, "work_function_eV": {"clean": 5.75, "with_it": 6.5}, "d_band_centre_of_the_bonded_atoms_when_clean_eV": -2.13, "largest_move_of_a_slab_atom_Å": 0.07, "wavenumbers_cm-1": "95i 73 89 103 125 131 174 200 305 470 638 845", "structure_Å": "Al1 0.00 0.00 2.15; F2 -2.36 1.65 2.04; F3 0.42 1.66 2.34; F4 -0.01 -0.87 3.56; Ir(s) -1.09 -0.60 0.01; Ir(s) 1.67 -0.57 0.05; Ir(s) 0.32 1.85 0.01; Ir(s) -2.46 1.80 0.06"}}, "notes": ["No barrier was sought between the gas and its adsorbed state."], "run_times": ["a search for a fragment's poses with the learned potential PET-MAD (100 atoms): 584 s on 16 vCPUs (AMD EPYC).", "a search for a step's saddles with the learned potential PET-MAD (100 atoms): 1,074 s on 16 vCPUs (AMD EPYC).", "rev-vdW-DF2 search for a saddle and its ends in our DFT code, with the learned potential PET-MAD choosing the steps, 2 runs (100 atoms): 447 to 671 s each on 16 vCPUs (AMD EPYC).", "rev-vdW-DF2 relaxation of a slab in our DFT code (96 atoms): 58 s on 16 vCPUs (AMD EPYC).", "rev-vdW-DF2 single point on a slab in our DFT code, with a search for lower electronic states, 3 runs (96 to 100 atoms): 30 to 568 s each on 16 vCPUs (AMD EPYC).", "r²SCAN+rVV10 single point on a slab in our DFT code, with a search for lower electronic states, 2 runs (96 to 100 atoms): 206 to 609 s each on 16 vCPUs (AMD EPYC, Intel Xeon).", "optB88-vdW single point on a slab in our DFT code, with a search for lower electronic states, 2 runs (96 to 100 atoms): 52 to 242 s each on 16 vCPUs (AMD EPYC, Intel Xeon).", "RPBE single point on a slab in our DFT code, with a search for lower electronic states, 2 runs (96 to 100 atoms): 39 to 144 s each on 16 vCPUs (AMD EPYC, Intel Xeon).", "searches for saddles and their ends with a learned potential, and not DFT (100 atoms): 46 s on one shared H100.", "rev-vdW-DF2 force constants of an adsorbate by finite differences in our DFT code (100 atoms): 636 s on 16 vCPUs (Intel Xeon)."]}